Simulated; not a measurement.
{"formula": "LaAu2AlSn", "space_group": "P4/nmm", "property": "plasma frequency and Fermi velocity", "method": {"name": "r²SCAN", "program": "The DFT code and BoltzTraP2 26.3.1", "known_error": "In our tests on 28 metals, its plasma frequencies missed the measured ones by 13% in the median and were mostly too high, most of all in the magnets Fe and FeSn, at 1.7 and 2.6 times the measured."}, "notes": ["BoltzTraP2 interpolated the bands from 234 irreducible k-points. The sums over the Fermi surface are at 300 K, without spin–orbit coupling. The plasma frequency is Drude's, unscreened. All electrons are taken to have one mean free path λ, which isn't calculated. Correlations that make electrons heavier are left out."], "values": {"plasma_frequency_eV": 4.76, "rms_fermi_velocity_1e5_m_per_s": 7.38, "resistivity_times_mean_free_path_1e-16_ohm_m2": 17.2, "lowest_plasma_frequency_eV": 4.35, "highest_plasma_frequency_eV": 4.95, "resistivity_times_mean_free_path_along_best_axis_1e-16_ohm_m2": 15.6, "resistivity_times_mean_free_path_along_worst_axis_1e-16_ohm_m2": 21.9}, "structure": {"origin_choice": 2, "cell": {"a": 4.532, "c": 10.958}, "sites": [["La", "2c", 0.25, 0.25, 0.2531], ["Au", "2a", 0.75, 0.25, 0], ["Au", "2c", 0.25, 0.25, 0.6126], ["Al", "2b", 0.75, 0.25, 0.5], ["Sn", "2c", 0.25, 0.25, 0.857]], "relaxed_in": "r²SCAN", "starting_structure": "a calculated one from the Open Quantum Materials Database"}, "ground_state": {"method": "r²SCAN", "program": "dft", "energy_above_hull_meV_per_atom": 0, "magnetic_order": "none"}, "notes_on_the_results": {"notes": ["The plasma frequency is 4.95 eV in the ab plane and 4.35 along c, with a root mean square of 4.76. On their own k-mesh, these sums have 0.36 states per eV and atom at the Fermi level.", "The resistivity times λ is 15.6 × 10⁻¹⁶ Ω m² in the ab plane and 21.9 along c, with a harmonic mean of 17.2."]}, "run_times": {"this_property": ["r²SCAN single point with band energies (10 atoms, 196 k-points, bands at 42 k-points): 19 s on 4 vCPUs (AMD EPYC).", "r²SCAN single point with band energies, 4 runs (10 atoms, 196 k-points): from 11 s (bands at 105 k-points) to 19 s (bands at 320 k-points) on 16 vCPUs (AMD EPYC), summing to 61 s.", "BoltzTraP2, band interpolation and Boltzmann transport, 3 runs (10 atoms, 5 bands): from 6 s (42 irreducible k-points) to 7 s (234 irreducible k-points) on 4 vCPUs (Intel Xeon), summing to 19 s.", "Together these used 19 vCPU-minutes."]}}